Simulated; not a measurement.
{"formula": "Rb2GdErS4", "space_group": "P-3m1", "property": "effective masses", "method": {"name": "r²SCAN+rVV10 without spin–orbit coupling or phonons, as the bare bands' conductivity masses, averaged over each edge's carriers at 300 K", "program": "Our DFT code and BoltzTraP2 26.3.1", "known_error": "We have no test on magnets, whose masses depend strongly on the functional."}, "notes": ["A carrier's mass is the harmonic mean over directions.", "The distance to the next band is the least at one k-point, among the states within 0.1 eV of the edge.", "The masses are averaged over magnetic domains.", "Spin–orbit coupling on its heavy atoms can change the masses markedly.", "Real 4f levels, which are left out, can lie within the gap, and then take the place of a band edge.", "The moments are held in their order, which a real crystal may have lost at 300 K. Another order, even of nearly the same energy, can halve or double a heavy mass.", "Values are capped at 50 mₑ. A heavier mass is only rough, and the interpolation's noise can make it far too light.", "The remaining notes are on the crystal's structure and ground state.", "Er is calculated as trivalent, with its 4f electrons held in the core, so their moment and levels are left out. Its PAW file is pslibrary's, regenerated with an added f projector that was set by agreement with VASP.", "The gap in r²SCAN+rVV10 is usually too narrow, but the 4f levels that are left out, above all Pr's and Tb's, can really lie inside a wide gap, and make the real one narrower still.", "r²SCAN+rVV10 can choose the wrong magnetic order, or give one to a crystal that really has none."], "values": {"electron_mass_mₑ": 0.68, "electron_masses_by_direction_mₑ": {"in the ab plane": 0.59, "along c": 0.96}, "electron_density_of_states_mass_mₑ": 1.2, "effective_density_of_conduction_states_at_300_K_per_cm3": 3.2e+19, "distance_to_the_next_conduction_band_of_its_spin_eV": 0.04, "hole_mass_mₑ": 1.1, "hole_masses_by_direction_mₑ": {"in the ab plane": 0.76, "along c": "over 50"}, "hole_density_of_states_mass_mₑ": 3.6, "effective_density_of_valence_states_at_300_K_per_cm3": 1.7e+20, "distance_to_the_next_valence_band_of_its_spin_eV": 0.0}, "structure": {"cell": {"a": 4.039, "c": 15.234}, "sites": [["Rb", "2d", "1/3", "2/3", 0.2519], ["Gd", "1a", 0, 0, 0], ["Er", "1b", 0, 0, 0.5], ["S", "2d", "1/3", "2/3", 0.5948], ["S", "2d", "1/3", "2/3", 0.9009]], "relaxed_in": "r²SCAN+rVV10", "starting_structure": "a calculated one from the Open Quantum Materials Database"}, "ground_state": {"method": "r²SCAN+rVV10", "program": "our DFT code", "energy_above_hull_meV_per_atom": 3, "magnetic_order_without_the_4f_moments_of_Er": "antiferromagnetic"}, "notes_on_the_results": {"notes": ["Holes: 0.76 mₑ in the ab plane and 57 along c, with a harmonic mean of 1.13. Their density-of-states mass, with all bands and valleys, is 3.57 mₑ. Two bands of one spin meet at the edge, to within 5 meV.", "The magnetic cell is twice as large as the crystal's primitive cell. That folds the bands, so the next band can be the same one, brought from another wavevector."]}, "run_times": {"this_property": ["Our DFT code, r²SCAN+rVV10 single point with band energies, 7 runs (16 atoms, 144 k-points, spin-polarised): from 30 s (bands at 1 k-point) to 1.8 min (bands at 320 k-points) on 16 vCPUs, summing to 6.9 min.", "BoltzTraP2, band interpolation and Boltzmann transport (16 atoms, 22 bands, 754 irreducible k-points): 37 s on 4 vCPUs (Intel Xeon).", "Together these used 1.9 vCPU-hours."]}}